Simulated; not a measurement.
{"formula": "C10H11ClN3O4P", "space_group": "P-1", "property": "refractive index and optical absorption", "method": {"name": "r²SCAN+rVV10 by independent particles, moved to HSE06's gap, without excitons, local fields, phonons or spin–orbit coupling", "program": "dft", "known_error": "In our tests on three crystals of molecules or rare-gas atoms the refractive index was 6 to 9% too high, partly because their relaxed cells are denser than the measured ones."}, "notes": ["Local fields, which are strong in a molecule or a molecular ion, would lower the index most along its bonds, and can halve the birefringence, though they hardly changed a carbonate's.", "The onsets rest on HSE06's gap, which is too narrow in such crystals, and leave out excitons, which lower a real edge and so take back much of that error, or reverse it. In our two tests, that gap lay 0.3 and 0.4 eV above the measured edge of absorption.", "Coordinates of k are in the reciprocal axes of the conventional cell.", "The remaining notes are on the crystal's structure and ground state.", "In a crystal of molecules, the gap in r²SCAN+rVV10 was typically 35 to 45% narrower than by G₀W₀ in our tests."], "structure": {"cell": {"a": 5.58, "b": 8.869, "c": 13.491, "alpha": 107.01, "beta": 93.35, "gamma": 96.72}, "sites": [["C", "2i", 0.0116, 0.2458, 0.2618], ["C", "2i", 0.0167, 0.9783, 0.2718], ["C", "2i", 0.0969, 0.9159, 0.7676], ["C", "2i", 0.1284, 0.3244, 0.6047], ["C", "2i", 0.2277, 0.0255, 0.3385], ["C", "2i", 0.2244, 0.2951, 0.3298], ["C", "2i", 0.322, 0.4185, 0.0903], ["C", "2i", 0.3272, 0.1853, 0.3668], ["C", "2i", 0.3285, 0.9696, 0.835], ["C", "2i", 0.4218, 0.1373, 0.8669], ["H", "2i", 0.0611, 0.1458, 0.7507], ["H", "2i", 0.0738, 0.2122, 0.5436], ["H", "2i", 0.1747, 0.4201, 0.5706], ["H", "2i", 0.2067, 0.4436, 0.0307], ["H", "2i", 0.2574, 0.6998, 0.8208], ["H", "2i", 0.2775, 0.295, 0.0891], ["H", "2i", 0.2839, 0.3148, 0.6545], ["H", "2i", 0.3117, 0.9413, 0.3681], ["H", "2i", 0.3074, 0.4183, 0.3541], ["H", "2i", 0.3365, 0.2351, 0.8549], ["H", "2i", 0.5123, 0.4446, 0.08], ["P", "2i", 0.0235, 0.5308, 0.2207], ["O", "2i", 0.0786, 0.6444, 0.3364], ["O", "2i", 0.1384, 0.4139, 0.8473], ["O", "2i", 0.2922, 0.524, 0.193], ["O", "2i", 0.4455, 0.8747, 0.8624], ["N", "2i", 0.0957, 0.647, 0.7766], ["N", "2i", 0.176, 0.8021, 0.0397], ["N", "2i", 0.3627, 0.825, 0.0819], ["Cl", "2i", 0.4148, 0.7492, 0.5453]], "relaxed_in": "r²SCAN+rVV10", "starting_structure": "a measured one from the Crystallography Open Database"}, "values": {"refractive_index_at_long_wavelengths": 1.77, "electronic_permittivity": 3.14, "refractive_index_at_589_nm": 1.84, "refractive_index_at_589_nm_by_polarisation": {"at 35° from c": 1.52, "at 9° from b": 1.82, "at 39° from a": 2.13}, "birefringence_at_long_wavelengths": 0.503, "birefringence_at_589_nm": 0.613, "abbe_number": 13, "onset_of_direct_absorption_at_1_per_μm_eV": 3.71, "onset_above_band_gap_eV": 0.17, "onset_of_direct_absorption_at_10_per_μm_eV": 3.73, "direct_absorption_at_589_nm_per_μm": 0, "efficiency_of_an_ideal_solar_cell_0.5_μm_thick_by_direct_absorption_percent": 0.5}, "ground_state": {"method": "r²SCAN+rVV10", "program": "dft", "energy_above_hull_meV_per_atom": 351, "magnetic_order": "none"}, "notes_on_the_results": {"notes": ["Every transition is moved up by 0.75 eV, which makes the least direct gap 3.71 eV, as in HSE06. The band gap in HSE06 is 3.54 eV, and without phonons nothing is absorbed between the two.", "The transition across r²SCAN+rVV10's least direct gap, at a point near k = (−0.38, 0.15, 0.2), is weak: its Kane energy 2|p|²/m is 0.23 eV, as a mean over polarisations. The first transition at that point whose mean Kane energy is 1 eV or more lies 1.00 eV higher. But absorption is strong just above that gap, so the transition across the least direct gap doesn't describe the edge.", "Some polarisation reaches 1 per μm at 3.71 eV, and at 3.84 eV all of them do, a spread of 0.13 eV. The first polarisation lies at 52° from a and the last at 43° from a, 87° apart.", "Up to 11 eV, the mean ε₂, smoothed by 0.1 eV, has 8 peaks, of which the lowest in energy and the most prominent are 5.2 at 3.9 eV, 3.4 at 4.8 eV, 2.8 at 5.6 eV and 1.6 at 7.7 eV.", "The remaining notes are on the crystal's structure and ground state.", "Its volume ends 8% smaller than in the measured structure from which it began. The calculation leaves out thermal and zero-point expansion."]}, "run_times": {"this_property": ["HSE06 single point with band energies (60 atoms, 16 k-points, bands at 5 k-points): 56 s on 32 vCPUs (Intel Xeon).", "r²SCAN+rVV10 single point with independent-particle optics (60 atoms, 30 k-points, 252 bands, k·p interpolation between the k-points): 48 s on 16 vCPUs (Intel Xeon).", "r²SCAN+rVV10 single point with independent-particle optics (60 atoms, 30 k-points, 1 k-point for the optics, 85 empty bands): 64 s on 16 vCPUs (Intel Xeon).", "Together these used 60 vCPU-minutes."]}}